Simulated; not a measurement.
{"material": "amorphous BTaO₄ on GaN", "family": "amorphous insulators on GaN and silicon carbide", "design": {"channel": "GaN", "host": "Ta", "guest": "B", "share": 0.5, "nitrogen": 0}, "what": "one cell of amorphous BTaO₄", "formula": "Ta18B18O72", "method": "Quenched from the melt with the learned potential PET-MAD, which also gave the vibrations, and relaxed with its cell in r²SCAN (our DFT code). The gap with vibrations is from one snapshot, so its difference from the gap at rest is noisy. A gap is at Γ. It passes over one filled level for every 20 anions, and up to as many empty ones that are spread over fewer than ten atoms. The optical permittivity is from r²SCAN in VASP.", "check_against_measurements": {"summary": "Barriers for holes were compared with 18 photoemission values from three groups, mostly of simple oxides on GaN. A change of insulator within one group's values was 0.63 eV off, against 1.03 eV for predicting no change, but among the metal oxides alone it was hardly better than predicting no change. Barriers for electrons failed the same check (1.6 eV off, no better than no change), and oxynitrides, the interface's own dipole and the other properties are unchecked.", "properties": {"barrier for holes": {"bar": "missed, with an error in a change of 0.63 eV, where 0.5 was allowed and predicting no change gives 1.03", "least_change_taken_as_resolved": "0.65 eV"}}, "failed": {"barrier for electrons": "an error in a change of 1.63 eV, against a bar of 0.50 and 1.60 for predicting no change"}}, "known_limit": "Against 12 measured cases on GaN and SiC, ten of this method's conduction edges were within about 0.8 eV, as often high as low. MgO's was about 3 eV too low, and that of an oxide of Al and Ti 1.5 eV too high. So a change in the barrier for electrons between insulators was no better than predicting none.", "caveats": ["By our own rule, a cell is partly crystallised if its cations' strongest Bragg peak is over half a perfect crystal's. Glassy ones have 0.15 to 0.4 of it, and some lie between.", "The hybrid's gaps of these glasses can miss those of real films by about 2 eV either way. Silica's is 9.9 eV against a measured 8.9 (Afanas'ev and Stesmans, 2000), and MgO's barriers on GaN are 2.3 eV for holes and 0.1 for electrons, against a measured 1.2 and 2.8 (Supardan and colleagues, 2019)."], "quench_ps": 14.4, "partly_crystallised": false, "density_g_cm3": 4.738, "optical_permittivity_zz": 3.116, "gap_ev": {"r2scan": 4.121, "hse06": 5.207, "dielectric_dependent_pbe0": 6.653, "dielectric_dependent_pbe0_with_vibrations": 6.684}, "cations": {"B": {"anions_around": 3.056, "median_bond_angstrom": 1.371}, "Ta": {"anions_around": 5.222, "median_bond_angstrom": 1.925}}, "largest_force_left_ev_angstrom": 0.049, "structure_from_learned_potential": {"lattice_angstrom": [[11.653, 0.0, 0.0], [0.0, 11.653, 0.0], [0.0, 0.0, 11.653]], "sites_fractional": [["O", 0.4341, 0.682, 0.8197], ["O", 0.1739, 0.1105, 0.4063], ["B", 0.5989, 0.8419, 0.7194], ["O", 0.1267, 0.9218, 0.8647], ["O", 0.4524, 0.1239, 0.2574], ["O", 0.5067, 0.7048, 0.1581], ["O", 0.3604, 0.0211, 0.8026], ["O", 0.973, 0.2747, 0.4427], ["O", 0.0624, 0.4325, 0.3466], ["Ta", 0.6585, 0.3807, 0.2388], ["O", 0.1249, 0.0806, 0.6433], ["Ta", 0.1447, 0.9856, 0.5081], ["O", 0.8054, 0.3292, 0.1905], ["O", 0.8666, 0.8192, 0.4997], ["O", 0.6206, 0.7114, 0.3623], ["O", 0.0674, 0.5004, 0.7998], ["O", 0.706, 0.4752, 0.3682], ["O", 0.2549, 0.5802, 0.8114], ["Ta", 0.6625, 0.462, 0.8572], ["O", 0.6295, 0.8201, 0.9817], ["O", 0.8514, 0.9116, 0.32], ["O", 0.198, 0.8696, 0.4002], ["Ta", 0.4924, 0.2537, 0.99], ["B", 0.329, 0.6637, 0.8575], ["Ta", 0.4545, 0.006, 0.5511], ["B", 0.5093, 0.643, 0.7281], ["O", 0.4902, 0.9112, 0.4229], ["O", 0.6255, 0.2625, 0.3489], ["Ta", 0.7947, 0.2415, 0.047], ["O", 0.3487, 0.0008, 0.0019], ["Ta", 0.0469, 0.5709, 0.431], ["Ta", 0.9546, 0.8061, 0.6399], ["Ta", 0.1966, 0.0481, 0.7871], ["B", 0.6774, 0.1961, 0.4289], ["B", 0.7006, 0.8738, 0.909], ["O", 0.8914, 0.9292, 0.7126], ["O", 0.9516, 0.1904, 0.0382], ["O", 0.9013, 0.6149, 0.3614], ["O", 0.4386, 0.1411, 0.455], ["B", 0.4259, 0.1897, 0.352], ["O", 0.1995, 0.0921, 0.2073], ["O", 0.9224, 0.6948, 0.7597], ["Ta", 0.3454, 0.0565, 0.1553], ["B", 0.0403, 0.318, 0.3559], ["O", 0.9905, 0.6426, 0.5712], ["O", 0.6048, 0.9075, 0.2238], ["O", 0.1788, 0.1664, 0.8752], ["B", 0.1462, 0.5706, 0.8539], ["B", 0.1747, 0.7297, 0.9767], ["O", 0.378, 0.9087, 0.2125], ["B", 0.902, 0.9033, 0.4259], ["O", 0.8859, 0.269, 0.6259], ["O", 0.5425, 0.4095, 0.9555], ["B", 0.9419, 0.3283, 0.5423], ["O", 0.3703, 0.2183, 0.0796], ["O", 0.7766, 0.3693, 0.953], ["O", 0.0482, 0.0084, 0.0336], ["O", 0.7679, 0.0927, 0.1545], ["Ta", 0.8162, 0.0388, 0.8189], ["Ta", 0.7252, 0.998, 0.2678], ["O", 0.7446, 0.142, 0.9223], ["O", 0.3987, 0.3822, 0.6041], ["O", 0.3044, 0.9723, 0.5772], ["O", 0.1969, 0.5373, 0.5259], ["O", 0.124, 0.8178, 0.0369], ["O", 0.6813, 0.5391, 0.172], ["Ta", 0.4903, 0.2842, 0.7037], ["B", 0.0981, 0.9167, 0.9794], ["O", 0.6006, 0.7275, 0.7188], ["O", 0.5081, 0.1004, 0.9272], ["O", 0.3418, 0.731, 0.3555], ["O", 0.5597, 0.5326, 0.7509], ["O", 0.6823, 0.5974, 0.9477], ["Ta", 0.9435, 0.5418, 0.7062], ["O", 0.6946, 0.0815, 0.4043], ["B", 0.9943, 0.0987, 0.9807], ["B", 0.2287, 0.7619, 0.3708], ["O", 0.4938, 0.4089, 0.2243], ["B", 0.1509, 0.1497, 0.2989], ["O", 0.141, 0.6803, 0.3595], ["B", 0.4088, 0.039, 0.9075], ["O", 0.7636, 0.1178, 0.683], ["O", 0.9864, 0.9773, 0.4571], ["O", 0.9618, 0.0873, 0.8653], ["O", 0.8045, 0.9162, 0.9362], ["Ta", 0.6437, 0.6888, 0.0762], ["O", 0.0889, 0.2454, 0.278], ["O", 0.5401, 0.9066, 0.6445], ["Ta", 0.3545, 0.5199, 0.536], ["O", 0.1029, 0.8503, 0.6156], ["O", 0.4039, 0.4937, 0.3846], ["O", 0.2871, 0.7329, 0.9453], ["O", 0.6339, 0.3201, 0.7566], ["O", 0.7646, 0.7284, 0.1746], ["O", 0.6669, 0.9059, 0.798], ["O", 0.8067, 0.4869, 0.7532], ["B", 0.4222, 0.3989, 0.3147], ["O", 0.1085, 0.6371, 0.9434], ["O", 0.4351, 0.6291, 0.6166], ["B", 0.7864, 0.2069, 0.6144], ["O", 0.621, 0.2595, 0.0973], ["O", 0.3742, 0.2965, 0.3466], ["O", 0.9706, 0.4416, 0.5616], ["Ta", 0.7434, 0.624, 0.309], ["O", 0.5011, 0.1353, 0.6558], ["O", 0.7116, 0.2429, 0.529], ["Ta", 0.4801, 0.8059, 0.2965], ["O", 0.4099, 0.2799, 0.8371]]}, "structure_after_r2scan": {"lattice_angstrom": [[11.283, 0.114, -0.133], [0.114, 11.807, -0.11], [-0.133, -0.11, 12.115]], "sites_fractional": [["O", 0.4347, 0.6957, 0.817], ["O", 0.1827, 0.1079, 0.4103], ["B", 0.6061, 0.8438, 0.7154], ["O", 0.1202, 0.9163, 0.8602], ["O", 0.443, 0.1368, 0.2568], ["O", 0.5076, 0.7145, 0.1477], ["O", 0.3614, 0.0037, 0.8157], ["O", 0.9596, 0.2832, 0.4489], ["O", 0.0611, 0.4325, 0.3624], ["Ta", 0.6596, 0.3816, 0.2388], ["O", 0.1435, 0.0805, 0.6423], ["Ta", 0.1519, 0.9871, 0.5097], ["O", 0.8092, 0.3319, 0.1817], ["O", 0.8693, 0.8314, 0.4959], ["O", 0.6213, 0.712, 0.3501], ["O", 0.0686, 0.5059, 0.7889], ["O", 0.7164, 0.4753, 0.3594], ["O", 0.2595, 0.5842, 0.8104], ["Ta", 0.6589, 0.4549, 0.8564], ["O", 0.6443, 0.8087, 0.9786], ["O", 0.8661, 0.9104, 0.3164], ["O", 0.1928, 0.8648, 0.4075], ["Ta", 0.4888, 0.2453, 0.9881], ["B", 0.3301, 0.6707, 0.8558], ["Ta", 0.4736, 0.9993, 0.5393], ["B", 0.5102, 0.6493, 0.7317], ["O", 0.4996, 0.9066, 0.4112], ["O", 0.6433, 0.2625, 0.3429], ["Ta", 0.7942, 0.2418, 0.0465], ["O", 0.3308, 0.0028, 0.0078], ["Ta", 0.0469, 0.5731, 0.4415], ["Ta", 0.95, 0.8131, 0.6369], ["Ta", 0.1954, 0.0377, 0.7881], ["B", 0.6846, 0.1922, 0.4225], ["B", 0.7033, 0.8719, 0.9083], ["O", 0.8763, 0.9298, 0.7107], ["O", 0.9551, 0.1918, 0.0288], ["O", 0.9036, 0.6205, 0.365], ["O", 0.4638, 0.1338, 0.4499], ["B", 0.4319, 0.1898, 0.3577], ["O", 0.1903, 0.0974, 0.2151], ["O", 0.9136, 0.7017, 0.7507], ["Ta", 0.3367, 0.067, 0.1548], ["B", 0.0337, 0.3213, 0.3696], ["O", 0.9874, 0.6496, 0.5735], ["O", 0.6147, 0.9106, 0.2199], ["O", 0.1751, 0.1552, 0.8726], ["B", 0.1467, 0.5739, 0.8473], ["B", 0.1691, 0.7297, 0.9695], ["O", 0.3789, 0.9225, 0.2081], ["B", 0.9079, 0.9102, 0.424], ["O", 0.8753, 0.2817, 0.6248], ["O", 0.5344, 0.3963, 0.9435], ["B", 0.929, 0.3391, 0.5444], ["O", 0.3628, 0.2209, 0.0743], ["O", 0.7757, 0.3628, 0.9519], ["O", 0.05, 0.0093, 0.0243], ["O", 0.776, 0.0949, 0.1504], ["Ta", 0.8039, 0.0427, 0.8183], ["Ta", 0.7392, 0.0004, 0.2591], ["O", 0.7331, 0.1424, 0.923], ["O", 0.3909, 0.3739, 0.6191], ["O", 0.322, 0.9637, 0.5669], ["O", 0.1934, 0.534, 0.5397], ["O", 0.1138, 0.8164, 0.0263], ["O", 0.6714, 0.5364, 0.1715], ["Ta", 0.4817, 0.2676, 0.707], ["B", 0.0935, 0.9146, 0.971], ["O", 0.602, 0.7309, 0.715], ["O", 0.5037, 0.0868, 0.9453], ["O", 0.3416, 0.7403, 0.3343], ["O", 0.562, 0.5417, 0.7613], ["O", 0.6786, 0.5822, 0.9555], ["Ta", 0.9358, 0.5497, 0.704], ["O", 0.7075, 0.0806, 0.3921], ["B", 0.9947, 0.0987, 0.9726], ["B", 0.2289, 0.7611, 0.3708], ["O", 0.4883, 0.4086, 0.2446], ["B", 0.1491, 0.1503, 0.3104], ["O", 0.1476, 0.6739, 0.3728], ["B", 0.4012, 0.0284, 0.9209], ["O", 0.7657, 0.1286, 0.6883], ["O", 0.9881, 0.9885, 0.4599], ["O", 0.9556, 0.0862, 0.8621], ["O", 0.8081, 0.9198, 0.93], ["Ta", 0.6483, 0.6828, 0.0729], ["O", 0.0824, 0.2455, 0.2968], ["O", 0.5753, 0.9064, 0.626], ["Ta", 0.3549, 0.5123, 0.5528], ["O", 0.1014, 0.8616, 0.6193], ["O", 0.407, 0.4913, 0.4074], ["O", 0.285, 0.7363, 0.9416], ["O", 0.6274, 0.3189, 0.7506], ["O", 0.7758, 0.7157, 0.1705], ["O", 0.6542, 0.908, 0.8052], ["O", 0.805, 0.4882, 0.7602], ["B", 0.4246, 0.3985, 0.3366], ["O", 0.1046, 0.6372, 0.9342], ["O", 0.434, 0.6263, 0.6249], ["B", 0.7809, 0.2103, 0.6148], ["O", 0.6162, 0.2629, 0.0971], ["O", 0.3818, 0.297, 0.3699], ["O", 0.9569, 0.4513, 0.5621], ["Ta", 0.7454, 0.6232, 0.301], ["O", 0.4974, 0.122, 0.6556], ["O", 0.7016, 0.2293, 0.5279], ["Ta", 0.4814, 0.8126, 0.282], ["O", 0.4056, 0.2557, 0.8365]]}, "run_times": ["r²SCAN and HSE06 on the channel's crystal in our DFT code (4 atoms): 11 s on 16 vCPUs (Intel Xeon).", "melt, quench and vibrations of the glass with PET-MAD, 6 runs (108 atoms): 2,777 to 2,928 s each on 4 vCPUs (AMD EPYC).", "r²SCAN relaxation of the glass in our DFT code, 6 runs (108 atoms): 196 to 463 s each on 16 vCPUs (AMD EPYC).", "levels of the glass in our DFT code, once with HSE06 and twice with dielectric-dependent PBE0, 6 runs (108 atoms): 207 to 938 s each on 16 vCPUs (AMD EPYC).", "melt and quench of the insulator on the channel with PET-MAD, 10 runs (291 atoms): 809 to 2,109 s each on 16 vCPUs (AMD EPYC, Intel Xeon).", "r²SCAN relaxation of the stack in our DFT code, 10 runs (381 atoms): 459 to 954 s each on 16 vCPUs (AMD EPYC, Intel Xeon)."]}